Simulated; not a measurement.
{"formula": "Sr3CoTa2O9", "space_group": "P-3m1", "property": "electric field gradients and quadrupole couplings", "method": {"name": "r²SCAN+U (U = 2.3 eV on Co)", "program": "dft", "known_error": "In our tests on 74 crystals, none a known magnet or with a U, 83 quadrupole couplings lay typically 10% from the measured ones, but small ones can be far off, and in four salts with nearly degenerate d orbitals Fe's Mössbauer splittings were mostly 1.6 to 3 times too large."}, "notes": ["The gradients are for atoms at rest. Vzz is the tensor's principal value of largest size. A coupling is the size of eQVzz/h, for the isotope's tabulated quadrupole moment Q (Stone, IAEA, INDC(NDS)-0833, 2021). A site's number counts its element's sites in the structure's order.", "Spin–orbit coupling is left out, which can move the gradients at and beside Ta. In our tests it moved some heavy elements' by next to nothing, and Bi's in Bi₂Se₃ by over half.", "The gradients are those of the magnetic state, whose order, uneven filling of the orbitals or slight distortion can give a site a gradient or an asymmetry that the structure's symmetry forbids. Where it makes a site's atoms differ, the largest is given. An NQR line leaves out the hyperfine field of that order, which would split it.", "The remaining notes are on the crystal's structure and ground state.", "In our tests on oxides, the gap in r²SCAN with a U missed measured ones by 0.5 eV on average, and was about as often too wide as too narrow.", "r²SCAN+U can choose the wrong magnetic order, or give one to a crystal that really has none."], "caution": "The crystal's structure or ground state is in some doubt; see the notes after the results.", "values": {"sites": {"Sr1": {"Vzz_1e21_V_per_m2": -0.89, "asymmetry": 0.0, "isotope": "87Sr", "quadrupole_coupling_size_MHz": 6.58, "highest_NQR_line_MHz": 1.1}, "Sr2": {"Vzz_1e21_V_per_m2": 0.87, "asymmetry": 0.0, "isotope": "87Sr", "quadrupole_coupling_size_MHz": 6.45, "highest_NQR_line_MHz": 1.08}, "Co": {"Vzz_1e21_V_per_m2": 11.1, "asymmetry": 0.0, "Vzz_axis": "along c", "isotope": "59Co", "quadrupole_coupling_size_MHz": 113, "highest_NQR_line_MHz": 24.1}, "Ta": {"Vzz_1e21_V_per_m2": 2.53, "asymmetry": 0.01, "isotope": "181Ta", "quadrupole_coupling_size_MHz": 194, "highest_NQR_line_MHz": 41.6}, "O1": {"Vzz_1e21_V_per_m2": 1.32, "asymmetry": 0.09, "isotope": "17O", "quadrupole_coupling_size_MHz": 0.817, "highest_NQR_line_MHz": 0.245}, "O2": {"Vzz_1e21_V_per_m2": 0.75, "asymmetry": 0.14, "isotope": "17O", "quadrupole_coupling_size_MHz": 0.465, "highest_NQR_line_MHz": 0.139}}}, "structure": {"cell": {"a": 5.663, "c": 6.984}, "sites": [["Sr", "1a", 0, 0, 0], ["Sr", "2d", "1/3", "2/3", 0.3406], ["Co", "1b", 0, 0, 0.5], ["Ta", "2d", "1/3", "2/3", 0.8229], ["O", "3e", 0.5, 0, 0], ["O", "6i", 0.17, 0.83, 0.6735]], "relaxed_in": "r²SCAN+U (U = 2.3 eV on Co)", "starting_structure": "a calculated one, made by putting other elements into a structure from the Materials Project or the Crystallography Open Database and relaxing it with the learned potential PET-OMat"}, "ground_state": {"method": "r²SCAN+U", "program": "dft", "energy_above_hull_meV_per_atom": 0, "magnetic_order": "antiferromagnetic"}, "notes_on_the_results": {"notes": ["By Löwdin's projections, Co's d orbitals hold 7.21 electrons, and dxy + dx²−y² − (dxz + dyz)/2 − dz² is +0.44, with z along the axis of Vzz. These counts move charge from anions to cations, so they compare only between sites with like neighbours, and to about 0.03 electron. A positive imbalance makes Vzz more positive, but uneven p orbitals, which aren't counted, often outweigh it.", "The remaining notes are on the crystal's structure and ground state.", "The electrons with a U may settle in several states, and this is the lowest that a search found in this cell."]}, "run_times": {"this_property": ["r²SCAN+U single point with electric field gradients (30 atoms, 144 k-points, spin-polarised): 70 s on 16 vCPUs (AMD EPYC).", "r²SCAN+U single point (30 atoms, 144 k-points, spin-polarised): 76 s on 16 vCPUs (AMD EPYC).", "Together these used 39 vCPU-minutes."]}}